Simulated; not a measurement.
{"material": "amorphous SiO₂/largely crystalline HfO₂ with an oxide layer of 50% Gd and 50% P", "family": "dipole layers between amorphous silica and largely crystalline hafnia", "design": {"dopant": "P", "codopant": "Gd", "share": 50}, "added_cations_1e14_per_cm2": {"Gd": 3.63, "P": 3.63}, "method": "Learned potentials made this structure. NEP89 quenched the two films, and PET-MAD relaxed them, and then, with every mass set to 25 u, melted the middle of the stack at 5000 K, held it at 3200 K for 4.5 ps, cooled it to 1400 K in 9 ps and then to 100 K, and relaxed it. r²SCAN in VASP at 420 eV (PAW, Γ point, dipole correction) then relaxed it for up to 12 steps, towards 0.12 eV/Å. Atoms tagged 0 stayed where the potentials put them, and those tagged 2 moved as one body. A threshold shift is the vacuum step of a blank, which is the same stack with a layer of HfO₂, less this stack's. The learned potential is poor for open 4f shells, so it melted Y in place of Gd, and only the DFT relaxation tells the two apart. There Gd is trivalent, with its 4f electrons held in the core, so their levels are left out of the gap. In trials with P alone, no chain of bonds joined the silica to the hafnia in 3 of 16 cells. The shift of such a cell is that of two separate faces with the oxide between them, and not of a bonded gate stack. Our DFT code has no PAW file of Eu, Gd or Yb with 4f in the core, so VASP calculated these cells. The undoped ones are our DFT code's.", "check_against_measurements": "This method missed its check: for six elements, differences between mean shifts were 0.32 V off, where 0.25 was allowed and predicting no change gives 0.44. That supports a large change's direction, and not its size. The other quantities are unchecked. Measured with Gd alone, in other stacks: about −0.35 V from a cap of unknown dose, though +0.11 V without the gate's silicon overlayer (Caraveo-Frescas et al., Applied Physics Letters, 2012). No measured shift was compared for P.", "limits": "There is no silicon channel, gate metal or fixed charge, and the layer was put at the interface by hand. The potentials have no explicit long-range electrostatics. PET-MAD's energies favour large dipoles more than r²SCAN's do, so it probably exaggerates differences between layers. The slab's free faces can set its gap. The melt's height is fixed by an assumed volume for each oxide, which the added thickness mostly repeats.", "note": "This is one small glass. Its step scatters from glass to glass by 0.6 to 1.2 V, depending on the layer, so only the mean of many is a prediction. A state's shares are of its weight inside VASP's PAW spheres, and another division would give other shares.", "zero_of_the_shifts": "The blank only adds HfO₂ to HfO₂, which should shift nothing, yet its vacuum step lies 0.26 ± 0.05 V from that of the stack with no layer, for an unknown cause. So the zero of these shifts is unsure by about that much, and those from the blank were mostly more negative than the measured ones.", "threshold_shift_of_all_cells_V": {"mean": -0.364, "standard_error": 0.089, "cells": 127, "mean_from_the_stack_with_no_layer": -0.092}, "r2SCAN": {"vacuum_step_hafnia_less_silica_eV": -1.642, "slab_gap_eV": 4.036, "highest_filled_state_shares": {"O": 0.91, "Si": 0.0, "Hf": 0.08, "Gd": 0.01, "P": 0.0}, "lowest_empty_state_shares": {"O": 0.14, "Si": 0.0, "Hf": 0.86, "Gd": 0.0, "P": 0.0}, "threshold_shift_V": 0.015, "largest_force_left_eV_per_angstrom": 0.1, "dopants": {"Gd": {"effective_coordination_number": 4.82, "oxygen_bond_angstrom": 2.278, "share_of_its_oxygens_on_Si": 0.45, "share_of_its_oxygens_on_Hf": 0.3}, "P": {"effective_coordination_number": 3.91, "oxygen_bond_angstrom": 1.541, "share_of_its_oxygens_on_Si": 0.12, "share_of_its_oxygens_on_Hf": 0.5}}, "Si_O_Si_bridges": 43, "oxygens_on_one_Si": 10, "O_O_bonds": 0}, "structure_from_the_learned_potentials": {"cell_angstrom": [10.5, 10.5, 30.0], "elements": "O O O Si O Si Si Si O O O O O O Si O Si Si O O O O O O Si O Si O O Si Si Si O Si O O O Si Si O O O O O O O O Si O O O Si O Si O O O O O O Si O Si O Si O Si O Si O Si O O O O O O O Hf O O O O O O Hf Hf Hf O Hf O Hf O O Hf O O O O O O O O O O Hf O O Hf O O O O Hf O Hf Hf O O O O Hf O Hf O O Hf O O O Hf Hf O O Hf Hf Hf Hf O Hf Hf O O Hf Gd O Gd P O O P O O O O O O Gd O O P O O P Gd O O O", "tags": "101000111111111001111000110001010101111100111011101011100000001001110000112112112122122211111222121211211222112211112222212112211111212222212221111111111111111111111111", "positions_angstrom": [[5.338, 5.461, 10.209], [4.009, 0.845, 5.858], [9.199, 2.435, 12.927], [4.506, 9.771, 5.973], [3.148, 3.468, 6.325], [2.521, 4.906, 6.922], [3.694, 5.721, 9.801], [9.429, 2.858, 9.302], [6.927, 7.448, 11.352], [10.289, 6.322, 10.192], [6.338, 1.936, 18.764], [8.279, 9.533, 12.622], [2.895, 4.771, 10.873], [9.434, 7.25, 12.425], [3.065, 2.665, 14.123], [4.399, 2.02, 8.218], [7.486, 9.611, 6.164], [4.332, 1.004, 9.616], [2.781, 2.875, 15.67], [0.384, 2.207, 9.831], [5.299, 6.072, 19.299], [7.993, 0.663, 6.023], [10.472, 0.589, 6.407], [8.596, 8.468, 5.75], [7.18, 10.126, 13.724], [7.925, 6.43, 9.183], [9.773, 7.464, 6.306], [3.448, 8.718, 5.262], [9.188, 4.302, 8.435], [8.869, 0.93, 16.221], [3.411, 1.947, 6.92], [9.845, 5.834, 11.712], [0.634, 7.739, 5.416], [8.225, 3.318, 12.02], [2.069, 1.305, 7.579], [8.923, 0.049, 17.566], [0.574, 4.999, 12.259], [8.349, 8.216, 11.672], [2.203, 5.141, 12.303], [6.352, 0.674, 12.854], [2.666, 6.396, 6.214], [0.243, 10.16, 8.803], [8.974, 8.569, 10.203], [4.816, 1.831, 10.946], [8.535, 4.92, 11.922], [9.349, 5.873, 6.233], [5.402, 10.193, 9.646], [1.0, 0.659, 10.01], [0.697, 10.476, 11.433], [8.902, 1.745, 8.301], [2.718, 0.545, 9.922], [9.834, 4.478, 6.947], [3.196, 7.24, 10.049], [5.558, 2.004, 12.388], [8.375, 2.849, 10.482], [1.863, 9.152, 7.102], [10.144, 7.732, 7.883], [6.03, 9.548, 5.391], [9.42, 3.087, 6.141], [0.948, 4.583, 7.096], [9.185, 1.55, 6.701], [3.348, 5.159, 8.279], [6.501, 6.581, 10.0], [7.209, 9.273, 7.727], [2.166, 7.961, 5.987], [4.546, 2.317, 13.614], [9.338, 7.275, 9.256], [6.647, 3.196, 12.364], [1.078, 0.036, 7.463], [4.611, 9.432, 7.571], [5.838, 8.989, 8.525], [5.655, 7.423, 8.914], [3.505, 2.949, 19.566], [2.929, 5.45, 16.702], [1.679, 4.298, 24.686], [8.285, 4.504, 20.271], [7.873, 6.856, 18.968], [4.118, 0.789, 24.736], [9.676, 0.565, 19.447], [8.208, 0.859, 20.868], [1.714, 2.552, 22.729], [0.986, 1.404, 18.833], [1.678, 0.798, 24.682], [6.931, 7.793, 24.687], [0.46, 0.698, 21.123], [5.556, 4.292, 23.213], [0.308, 4.295, 23.21], [8.224, 6.042, 24.31], [0.818, 4.273, 20.977], [7.298, 2.658, 20.546], [5.91, 0.651, 16.673], [1.568, 6.225, 20.64], [1.306, 9.486, 13.966], [4.121, 4.291, 24.737], [5.556, 0.791, 23.214], [9.369, 0.794, 24.738], [5.676, 9.504, 19.026], [1.716, 9.543, 22.728], [0.624, 9.472, 18.925], [9.372, 4.293, 24.736], [3.18, 9.626, 19.018], [0.488, 7.866, 21.048], [9.687, 2.546, 22.92], [5.387, 3.191, 16.888], [9.038, 7.527, 16.971], [8.222, 9.541, 24.312], [9.692, 9.546, 22.923], [4.439, 2.541, 22.923], [6.964, 9.705, 20.636], [3.056, 7.829, 20.958], [6.966, 6.044, 22.727], [9.69, 6.044, 22.917], [2.992, 0.811, 20.879], [3.155, 3.468, 17.506], [5.97, 7.854, 21.058], [9.806, 4.297, 18.748], [8.221, 2.543, 24.313], [4.441, 9.54, 22.92], [6.967, 9.538, 22.729], [6.93, 4.295, 24.683], [1.68, 7.792, 24.68], [4.347, 0.849, 19.384], [1.717, 6.04, 22.724], [9.885, 7.929, 18.735], [0.009, 6.133, 19.29], [4.441, 6.041, 22.92], [0.305, 0.797, 23.213], [5.717, 0.853, 21.035], [3.421, 1.368, 17.659], [5.902, 4.136, 21.111], [1.885, 9.579, 20.633], [1.755, 2.457, 20.403], [9.372, 7.791, 24.733], [9.051, 2.49, 19.182], [0.308, 7.792, 23.208], [5.559, 7.79, 23.213], [2.972, 6.04, 24.309], [2.971, 2.543, 24.312], [4.121, 7.79, 24.737], [6.769, 5.873, 20.548], [2.972, 9.54, 24.311], [6.964, 2.542, 22.73], [6.928, 0.792, 24.683], [4.43, 7.814, 19.48], [5.43, 9.026, 16.332], [3.901, 7.7, 17.306], [10.295, 0.697, 13.417], [2.638, 6.765, 17.394], [2.206, 1.231, 13.789], [10.413, 1.159, 15.772], [7.894, 6.554, 17.402], [3.565, 9.745, 12.887], [3.308, 10.039, 15.424], [1.369, 7.543, 17.135], [2.543, 3.923, 13.311], [7.799, 2.214, 16.599], [2.702, 6.437, 18.95], [1.737, 0.125, 17.195], [8.273, 0.298, 14.793], [6.61, 6.933, 16.735], [2.67, 10.176, 14.028], [6.323, 9.035, 14.465], [2.496, 6.65, 12.748], [6.321, 2.035, 17.161], [2.336, 8.404, 11.599], [8.714, 9.144, 19.841], [8.48, 5.105, 17.342], [1.247, 3.837, 18.311]]}, "structure_after_r2SCAN": {"cell_angstrom": [10.5, 10.5, 30.0], "elements": "O O O Si O Si Si Si O O O O O O Si O Si Si O O O O O O Si O Si O O Si Si Si O Si O O O Si Si O O O O O O O O Si O O O Si O Si O O O O O O Si O Si O Si O Si O Si O Si O O O O O O O Hf O O O O O O Hf Hf Hf O Hf O Hf O O Hf O O O O O O O O O O Hf O O Hf O O O O Hf O Hf Hf O O O O Hf O Hf O O Hf O O O Hf Hf O O Hf Hf Hf Hf O Hf Hf O O Hf Gd O Gd P O O P O O O O O O Gd O O P O O P Gd O O O", "tags": "101000111111111001111000110001010101111100111011101011100000001001110000112112112122122211111222121211211222112211112222212112211111212222212221111111111111111111111111", "positions_angstrom": [[5.342, 5.448, 10.204], [4.009, 0.845, 5.858], [9.12, 2.495, 12.94], [4.506, 9.771, 5.973], [3.148, 3.468, 6.325], [2.521, 4.906, 6.922], [3.705, 5.685, 9.794], [9.417, 2.86, 9.304], [6.933, 7.441, 11.343], [10.313, 6.326, 10.173], [6.26, 1.97, 18.568], [8.295, 9.525, 12.575], [2.882, 4.723, 10.832], [9.46, 7.223, 12.399], [3.008, 2.588, 14.032], [4.399, 2.02, 8.218], [7.486, 9.611, 6.164], [4.317, 0.999, 9.6], [2.641, 2.77, 15.566], [0.382, 2.219, 9.82], [5.264, 6.051, 19.073], [7.993, 0.663, 6.023], [10.472, 0.589, 6.407], [8.596, 8.468, 5.75], [7.128, 10.114, 13.602], [7.926, 6.424, 9.175], [9.773, 7.464, 6.306], [3.448, 8.718, 5.262], [9.188, 4.302, 8.435], [8.748, 0.984, 16.093], [3.411, 1.947, 6.92], [9.828, 5.794, 11.673], [0.634, 7.739, 5.416], [8.159, 3.349, 11.999], [2.069, 1.305, 7.579], [8.762, 0.084, 17.426], [0.509, 4.856, 12.158], [8.363, 8.188, 11.655], [2.132, 5.066, 12.235], [6.339, 0.662, 12.702], [2.666, 6.396, 6.214], [0.243, 10.16, 8.803], [8.992, 8.556, 10.193], [4.761, 1.858, 10.917], [8.469, 4.948, 11.843], [9.349, 5.873, 6.233], [5.404, 10.205, 9.63], [0.998, 0.671, 9.994], [0.659, 10.467, 11.399], [8.902, 1.745, 8.301], [2.704, 0.543, 9.904], [9.834, 4.478, 6.947], [3.202, 7.203, 10.021], [5.521, 2.008, 12.339], [8.356, 2.828, 10.479], [1.863, 9.152, 7.102], [10.144, 7.732, 7.883], [6.03, 9.548, 5.391], [9.42, 3.087, 6.141], [0.948, 4.583, 7.096], [9.185, 1.55, 6.701], [3.348, 5.159, 8.279], [6.501, 6.57, 9.994], [7.209, 9.273, 7.727], [2.166, 7.961, 5.987], [4.514, 2.245, 13.591], [9.337, 7.264, 9.242], [6.581, 3.223, 12.344], [1.078, 0.036, 7.463], [4.611, 9.432, 7.571], [5.838, 8.989, 8.525], [5.655, 7.423, 8.914], [3.454, 2.93, 19.372], [2.869, 5.397, 16.5], [1.653, 4.272, 24.437], [8.243, 4.492, 20.053], [7.843, 6.837, 18.768], [4.092, 0.763, 24.487], [9.616, 0.551, 19.248], [8.132, 0.838, 20.629], [1.688, 2.526, 22.48], [0.913, 1.402, 18.624], [1.652, 0.772, 24.434], [6.905, 7.767, 24.438], [0.412, 0.665, 20.898], [5.53, 4.266, 22.964], [0.282, 4.269, 22.962], [8.198, 6.016, 24.062], [0.748, 4.243, 20.768], [7.267, 2.65, 20.317], [5.826, 0.703, 16.478], [1.524, 6.182, 20.405], [1.223, 9.482, 14.026], [4.095, 4.265, 24.488], [5.53, 0.765, 22.965], [9.343, 0.768, 24.49], [5.65, 9.463, 18.792], [1.69, 9.517, 22.48], [0.566, 9.471, 18.702], [9.346, 4.267, 24.487], [3.157, 9.586, 18.824], [0.453, 7.839, 20.804], [9.661, 2.52, 22.672], [5.28, 3.225, 16.708], [9.015, 7.537, 16.796], [8.196, 9.515, 24.063], [9.666, 9.52, 22.674], [4.413, 2.515, 22.674], [6.924, 9.677, 20.401], [3.002, 7.793, 20.729], [6.94, 6.018, 22.478], [9.664, 6.018, 22.668], [2.925, 0.782, 20.643], [3.11, 3.454, 17.342], [5.921, 7.828, 20.826], [9.771, 4.274, 18.559], [8.195, 2.517, 24.064], [4.415, 9.514, 22.672], [6.941, 9.512, 22.481], [6.904, 4.269, 24.434], [1.654, 7.766, 24.431], [4.296, 0.811, 19.181], [1.691, 6.014, 22.475], [9.856, 7.907, 18.567], [-0.034, 6.103, 19.091], [4.415, 6.015, 22.671], [0.279, 0.771, 22.964], [5.663, 0.798, 20.812], [3.37, 1.355, 17.5], [5.877, 4.12, 20.878], [1.841, 9.55, 20.394], [1.703, 2.433, 20.175], [9.346, 7.765, 24.484], [9.004, 2.478, 18.991], [0.282, 7.766, 22.959], [5.533, 7.764, 22.964], [2.946, 6.014, 24.06], [2.945, 2.517, 24.063], [4.095, 7.764, 24.488], [6.729, 5.854, 20.31], [2.946, 9.514, 24.062], [6.938, 2.516, 22.481], [6.902, 0.766, 24.434], [4.382, 7.784, 19.268], [5.393, 9.02, 16.194], [3.849, 7.636, 17.11], [10.203, 0.697, 13.331], [2.592, 6.709, 17.197], [2.168, 1.17, 13.65], [10.302, 1.195, 15.67], [7.886, 6.546, 17.2], [3.422, 9.63, 12.761], [3.33, 10.028, 15.273], [1.33, 7.49, 16.968], [2.519, 3.861, 13.232], [7.696, 2.284, 16.424], [2.673, 6.371, 18.749], [1.653, 0.146, 16.935], [8.16, 0.316, 14.695], [6.606, 6.902, 16.534], [2.604, 10.12, 13.923], [6.265, 8.998, 14.29], [2.334, 6.589, 12.678], [6.226, 2.077, 16.974], [2.142, 8.327, 11.472], [8.68, 9.124, 19.654], [8.484, 5.108, 17.151], [1.211, 3.824, 18.17]]}, "run_times": ["melt and quench of 2 cells with the learned potential PET-MAD, 64 runs (168 atoms): 2,026 to 5,715 s each on 4 vCPUs (AMD EPYC, Intel Xeon).", "r²SCAN relaxation in VASP, 127 runs (168 atoms): 1,042 to 12,945 s each on 16 vCPUs (AMD EPYC, Intel Xeon).", "HSE06 single point in VASP, 4 runs (168 atoms): 2,112 to 3,821 s each on 16 vCPUs (AMD EPYC)."]}